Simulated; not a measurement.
{"material": "amorphous SiO₂/largely crystalline HfO₂ with an oxide layer of 50% In and 50% U", "family": "dipole layers between amorphous silica and largely crystalline hafnia", "design": {"dopant": "U", "codopant": "In", "share": 50}, "added_cations_1e14_per_cm2": {"In": 3.63, "U": 3.63}, "method": "Learned potentials made this structure. NEP89 quenched the two films, and PET-MAD relaxed them, and then, with every mass set to 25 u, melted the middle of the stack at 5000 K, held it at 3200 K for 4.5 ps, cooled it to 1400 K in 9 ps and then to 100 K, and relaxed it. r²SCAN at 500 eV (PAW, Γ point, dipole correction) then relaxed it for up to 12 steps, towards 0.12 eV/Å. Atoms tagged 0 stayed where the potentials put them, and those tagged 2 moved as one body. The undoped stacks' and crystalline oxides' values were calculated beforehand in the DFT code, with the same PAW files. A threshold shift is the vacuum step of a blank, which is the same stack with a layer of HfO₂, less this stack's.", "check_against_measurements": "This method missed its check: for six elements, differences between mean shifts were 0.32 V off, where 0.25 was allowed and predicting no change gives 0.44. That supports a large change's direction, and not its size. The other quantities are unchecked. No measured shift was compared for In. No measured shift was compared for U.", "limits": "There is no silicon channel, gate metal or fixed charge, and the layer was put at the interface by hand. The potentials have no explicit long-range electrostatics. PET-MAD's energies favour large dipoles more than r²SCAN's do, so it probably exaggerates differences between layers. The slab's free faces can set its gap. The melt's height is fixed by an assumed volume for each oxide, which the added thickness mostly repeats.", "note": "This is one small glass. Its step scatters from glass to glass by 0.6 to 1.2 V, depending on the layer, so only the mean of many is a prediction. A state's shares are as the DFT code divides it among the atoms, and another division would give other shares.", "zero_of_the_shifts": "The blank only adds HfO₂ to HfO₂, which should shift nothing, yet its vacuum step lies 0.26 ± 0.05 V from that of the stack with no layer, for an unknown cause. So the zero of these shifts is unsure by about that much, and those from the blank were mostly more negative than the measured ones. This layer's mean shift is negative from the blank and positive from the stack with no layer, so the calculation doesn't show which way it moves a threshold.", "threshold_shift_of_all_cells_V": {"mean": -0.14, "standard_error": 0.062, "cells": 125, "mean_from_the_stack_with_no_layer": 0.115}, "r2SCAN": {"vacuum_step_hafnia_less_silica_eV": -0.844, "slab_gap_eV": 1.426, "highest_filled_state_shares": {"O": 0.95, "Si": 0.0, "Hf": 0.05, "U": 0.0, "In": 0.0}, "lowest_empty_state_shares": {"O": 0.12, "Si": 0.0, "Hf": 0.0, "U": 0.87, "In": 0.01}, "threshold_shift_V": -0.846, "largest_force_left_eV_per_angstrom": 0.1, "dopants": {"In": {"effective_coordination_number": 4.68, "oxygen_bond_angstrom": 2.126, "share_of_its_oxygens_on_Si": 0.4, "share_of_its_oxygens_on_Hf": 0.47}, "U": {"effective_coordination_number": 5.01, "oxygen_bond_angstrom": 2.059, "share_of_its_oxygens_on_Si": 0.27, "share_of_its_oxygens_on_Hf": 0.55}}, "Si_O_Si_bridges": 41, "oxygens_on_one_Si": 14, "O_O_bonds": 0}, "structure_from_the_learned_potentials": {"cell_angstrom": [10.5, 10.5, 30.0], "elements": "O O O O O O O O O Si O O Si Si O Si Si Si O O O O O O O Si O O O O O Si O O O O O O O O O O Si Si Si O Si O O O Si O O O Si Si O O Si Si Si O Si O Si Si O O Si O Si Si O Hf O O O O O O O Hf Hf O O O Hf Hf O Hf O O O Hf Hf O Hf O O O Hf O O O O O O Hf O O O O Hf O O Hf O Hf Hf O O O O Hf O Hf O O O O O Hf O Hf Hf O Hf Hf O Hf O Hf O O U O O O O O U O U O O O O O U O In O In O O O O O In In", "tags": "10010001001010111010110111011000110111100011001000000010111011111011000022212112122111212112221111111212121121222111112212211211122222122122212211111111111111111111111111", "positions_angstrom": [[0.75, 3.446, 11.174], [7.977, 2.748, 7.017], [0.426, 9.484, 7.599], [4.126, 10.443, 12.88], [2.584, 2.646, 5.889], [4.185, 0.449, 6.351], [9.515, 9.741, 5.413], [1.701, 5.659, 10.18], [2.039, 4.202, 7.916], [7.746, 1.691, 8.213], [10.491, 1.018, 11.792], [6.371, 1.012, 7.756], [3.106, 0.706, 9.44], [0.568, 9.525, 5.973], [5.94, 3.126, 13.873], [5.437, 5.724, 9.714], [1.027, 4.986, 11.568], [9.56, 9.828, 8.387], [6.068, 10.085, 10.527], [1.297, 8.131, 5.476], [8.399, 6.025, 10.342], [3.53, 9.626, 9.966], [8.597, 4.931, 5.776], [7.916, 3.915, 12.16], [7.304, 1.937, 9.757], [1.999, 4.629, 14.496], [0.085, 3.268, 6.388], [5.397, 5.848, 14.11], [5.564, 7.407, 9.828], [8.351, 9.051, 7.632], [9.152, 0.88, 8.217], [5.559, 10.349, 7.009], [3.265, 3.686, 15.033], [10.074, 5.569, 12.112], [2.138, 6.81, 7.651], [2.142, 1.291, 10.529], [9.81, 9.556, 9.965], [5.842, 2.017, 11.748], [2.008, 5.089, 12.898], [9.245, 4.48, 8.359], [2.243, 1.184, 8.042], [7.773, 6.522, 7.727], [8.466, 5.447, 11.866], [1.014, 9.009, 14.981], [9.147, 3.828, 6.851], [1.614, 5.299, 5.593], [7.023, 2.655, 12.728], [8.038, 7.598, 5.39], [1.598, 0.23, 5.64], [6.657, 4.666, 8.986], [1.607, 3.85, 6.397], [4.051, 5.562, 8.909], [10.165, 6.702, 6.756], [6.602, 9.758, 5.869], [5.935, 1.221, 10.335], [1.216, 6.734, 6.316], [4.538, 1.496, 9.527], [4.745, 7.631, 12.381], [5.09, 8.988, 9.777], [2.69, 1.112, 6.472], [5.706, 6.315, 12.568], [5.778, 2.96, 16.799], [10.352, 9.91, 11.488], [10.038, 9.565, 15.26], [1.282, 2.0, 11.682], [8.066, 5.465, 8.907], [5.389, 5.303, 11.297], [9.317, 9.39, 12.593], [8.619, 6.443, 6.354], [5.19, 9.317, 8.24], [2.451, 5.576, 8.664], [8.099, 9.102, 6.02], [5.468, 3.952, 22.793], [3.999, 7.453, 24.18], [2.703, 2.206, 24.555], [4.589, 7.315, 19.95], [5.145, 9.203, 24.606], [6.769, 5.611, 20.986], [8.975, 6.107, 19.614], [7.998, 3.954, 22.603], [4.465, 3.241, 19.017], [6.585, 5.703, 23.084], [1.334, 2.206, 23.08], [3.484, 5.172, 20.305], [2.108, 7.043, 18.555], [3.69, 9.63, 19.883], [1.336, 9.205, 23.078], [2.983, 6.992, 16.838], [10.396, 2.203, 24.607], [2.096, 0.278, 20.033], [6.933, 7.663, 18.861], [2.704, 9.208, 24.553], [2.702, 5.709, 24.554], [3.998, 0.453, 24.183], [8.248, 4.071, 20.23], [3.126, 1.124, 18.038], [1.57, 4.011, 20.138], [3.8, 8.267, 14.949], [9.817, 5.396, 16.938], [6.832, 4.938, 18.564], [5.394, 9.076, 19.101], [2.749, 7.455, 22.596], [6.578, 9.229, 20.919], [5.143, 5.702, 24.605], [1.715, 2.134, 20.842], [7.953, 5.706, 24.559], [7.281, 2.302, 20.798], [7.369, 1.737, 17.442], [0.218, 3.955, 22.794], [8.133, 0.457, 16.187], [0.22, 7.455, 22.792], [10.397, 9.204, 24.606], [9.249, 7.454, 24.186], [0.067, 1.668, 16.661], [8.8, 0.712, 18.696], [8.337, 6.604, 17.706], [9.119, 9.287, 20.507], [9.88, 10.136, 17.393], [3.997, 3.952, 24.184], [7.999, 0.454, 22.601], [1.461, 9.081, 20.978], [7.955, 2.206, 24.56], [8.0, 7.453, 22.601], [8.361, 10.241, 14.151], [1.3, 5.877, 20.987], [6.586, 2.205, 23.085], [7.38, 6.419, 12.62], [0.629, 3.862, 14.923], [1.753, 3.685, 18.097], [2.748, 0.455, 22.597], [5.47, 0.455, 22.793], [9.251, 0.453, 24.184], [0.22, 0.454, 22.789], [1.334, 5.706, 23.08], [2.557, 7.442, 20.431], [5.145, 2.203, 24.61], [6.586, 9.204, 23.083], [7.816, 0.346, 20.392], [5.472, 7.453, 22.792], [9.248, 3.954, 24.187], [7.954, 9.207, 24.558], [8.123, 7.652, 20.558], [2.746, 3.955, 22.599], [10.396, 5.705, 24.608], [3.693, 2.958, 17.222], [4.179, 5.344, 17.397], [9.211, 8.294, 17.536], [2.213, 2.224, 12.953], [8.244, 3.281, 15.837], [1.626, 8.69, 16.475], [5.165, 5.32, 19.436], [0.902, 10.322, 18.601], [3.002, 8.908, 12.971], [7.018, 6.33, 16.184], [2.104, 5.902, 15.499], [8.518, 3.16, 18.342], [6.844, 9.142, 14.369], [1.354, 7.9, 13.853], [10.145, 3.511, 16.761], [1.379, 9.295, 11.671], [3.282, 10.12, 16.415], [7.922, 1.454, 13.264], [5.785, 7.714, 15.23], [2.006, 10.221, 14.488], [10.15, 3.776, 20.193], [6.328, 0.386, 18.753], [4.56, 8.539, 17.287], [4.121, 1.304, 15.681], [6.502, 4.442, 15.407], [4.061, 2.011, 13.722]]}, "structure_after_r2SCAN": {"cell_angstrom": [10.5, 10.5, 30.0], "elements": "O O O O O O O O O Si O O Si Si O Si Si Si O O O O O O O Si O O O O O Si O O O O O O O O O O Si Si Si O Si O O O Si O O O Si Si O O Si Si Si O Si O Si Si O O Si O Si Si O Hf O O O O O O O Hf Hf O O O Hf Hf O Hf O O O Hf Hf O Hf O O O Hf O O O O O O Hf O O O O Hf O O Hf O Hf Hf O O O O Hf O Hf O O O O O Hf O Hf Hf O Hf Hf O Hf O Hf O O U O O O O O U O U O O O O O U O In O In O O O O O In In", "tags": "10010001001010111010110111011000110111100011001000000010111011111011000022212112122111212112221111111212121121222111112212211211122222122122212211111111111111111111111111", "positions_angstrom": [[0.693, 3.554, 11.102], [7.977, 2.748, 7.017], [0.426, 9.484, 7.599], [4.01, 10.582, 12.788], [2.584, 2.646, 5.889], [4.185, 0.449, 6.351], [9.515, 9.741, 5.413], [1.672, 5.737, 10.141], [2.039, 4.202, 7.916], [7.746, 1.691, 8.213], [10.449, 1.134, 11.665], [6.371, 1.012, 7.756], [3.106, 0.742, 9.438], [0.568, 9.525, 5.973], [5.843, 3.33, 13.758], [5.446, 5.754, 9.681], [0.971, 5.087, 11.509], [9.56, 9.828, 8.387], [6.062, 10.127, 10.529], [1.297, 8.131, 5.476], [8.38, 6.119, 10.302], [3.53, 9.664, 9.982], [8.597, 4.931, 5.776], [7.853, 4.059, 12.084], [7.304, 1.955, 9.753], [1.868, 4.839, 14.418], [0.085, 3.268, 6.388], [5.29, 6.079, 14.001], [5.603, 7.424, 9.763], [8.351, 9.051, 7.632], [9.152, 0.88, 8.217], [5.559, 10.349, 7.009], [3.135, 3.899, 14.962], [10.033, 5.677, 12.08], [2.138, 6.81, 7.651], [2.194, 1.412, 10.528], [9.75, 9.554, 9.962], [5.77, 2.123, 11.684], [1.959, 5.249, 12.82], [9.245, 4.48, 8.359], [2.243, 1.184, 8.042], [7.773, 6.522, 7.727], [8.426, 5.579, 11.831], [0.908, 9.311, 14.882], [9.147, 3.828, 6.851], [1.614, 5.299, 5.593], [6.934, 2.823, 12.643], [8.038, 7.598, 5.39], [1.598, 0.23, 5.64], [6.657, 4.666, 8.986], [1.607, 3.85, 6.397], [4.051, 5.562, 8.909], [10.165, 6.702, 6.756], [6.602, 9.758, 5.869], [5.92, 1.256, 10.31], [1.216, 6.734, 6.316], [4.541, 1.519, 9.476], [4.748, 7.829, 12.191], [5.095, 9.005, 9.79], [2.69, 1.112, 6.472], [5.668, 6.499, 12.465], [5.62, 3.332, 16.701], [10.279, 10.022, 11.441], [9.965, 9.922, 15.193], [1.243, 2.116, 11.611], [8.066, 5.465, 8.907], [5.365, 5.392, 11.279], [9.261, 9.547, 12.575], [8.619, 6.443, 6.354], [5.19, 9.317, 8.24], [2.451, 5.576, 8.664], [8.099, 9.102, 6.02], [5.225, 4.29, 22.616], [3.755, 7.791, 24.004], [2.459, 2.544, 24.378], [4.37, 7.674, 19.752], [4.902, 9.54, 24.429], [6.54, 5.96, 20.81], [8.78, 6.437, 19.499], [7.754, 4.292, 22.426], [4.261, 3.579, 18.897], [6.341, 6.04, 22.907], [1.091, 2.543, 22.904], [3.328, 5.542, 20.19], [1.9, 7.293, 18.391], [3.496, 10.018, 19.584], [1.092, 9.542, 22.901], [2.805, 7.274, 16.696], [10.153, 2.54, 24.43], [1.899, 0.601, 19.93], [6.732, 7.949, 18.674], [2.46, 9.545, 24.376], [2.458, 6.046, 24.377], [3.755, 0.79, 24.006], [8.106, 4.394, 20.065], [2.905, 1.524, 17.843], [1.442, 4.343, 19.993], [3.655, 8.33, 14.706], [9.681, 5.703, 16.787], [6.671, 5.234, 18.444], [5.22, 9.401, 18.908], [2.505, 7.792, 22.419], [6.346, 9.559, 20.724], [4.9, 6.04, 24.429], [1.505, 2.47, 20.68], [7.709, 6.043, 24.383], [7.089, 2.652, 20.604], [7.206, 2.046, 17.258], [-0.025, 4.293, 22.617], [7.956, 0.703, 16.057], [-0.024, 7.793, 22.616], [10.153, 9.542, 24.429], [9.006, 7.792, 24.009], [-0.131, 1.99, 16.568], [8.594, 1.069, 18.552], [8.201, 6.906, 17.577], [8.89, 9.635, 20.333], [9.692, 10.462, 17.297], [3.754, 4.29, 24.007], [7.755, 0.792, 22.424], [1.267, 9.393, 20.796], [7.711, 2.544, 24.384], [7.756, 7.791, 22.425], [8.251, 10.447, 14.072], [1.081, 6.198, 20.812], [6.342, 2.542, 22.909], [7.343, 6.564, 12.57], [0.488, 4.095, 14.83], [1.632, 4.049, 17.921], [2.505, 0.792, 22.42], [5.227, 0.792, 22.617], [9.008, 0.79, 24.008], [-0.024, 0.792, 22.613], [1.09, 6.044, 22.903], [2.334, 7.728, 20.262], [4.902, 2.541, 24.434], [6.343, 9.542, 22.906], [7.58, 0.697, 20.226], [5.229, 7.791, 22.616], [9.005, 4.291, 24.01], [7.71, 9.544, 24.382], [7.912, 8.002, 20.405], [2.502, 4.292, 22.422], [10.152, 6.042, 24.431], [3.548, 3.3, 17.089], [4.08, 5.706, 17.278], [9.064, 8.599, 17.416], [2.122, 2.387, 12.916], [8.113, 3.516, 15.693], [1.549, 8.986, 16.363], [5.012, 5.692, 19.291], [0.734, 10.682, 18.459], [2.918, 9.022, 12.852], [6.914, 6.589, 16.057], [1.96, 6.126, 15.394], [8.33, 3.497, 18.175], [6.721, 9.355, 14.248], [1.18, 8.161, 13.785], [9.996, 3.822, 16.68], [1.322, 9.439, 11.581], [3.125, 10.468, 16.324], [7.858, 1.646, 13.18], [5.657, 7.956, 15.139], [1.964, 10.456, 14.373], [10.016, 4.112, 19.934], [6.124, 0.711, 18.563], [4.418, 8.845, 17.047], [4.18, 1.514, 15.57], [6.407, 4.708, 15.25], [3.999, 2.163, 13.611]]}, "run_times": ["melt and quench of 2 cells with the learned potential PET-MAD, 64 runs (170 atoms): 2,720 to 5,560 s each on 4 vCPUs (AMD EPYC, Intel Xeon).", "r²SCAN relaxation, 128 runs (170 atoms): 458 to 3,159 s each on 16 vCPUs (AMD EPYC, Intel Xeon).", "HSE06 single point, 4 runs (170 atoms): 828 to 1,350 s each on 16 vCPUs (AMD EPYC, Intel Xeon)."]}